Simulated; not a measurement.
{"formula": "BaIrZn2Ge", "space_group": "P4/mmm", "property": "plasma frequency and Fermi velocity", "method": {"name": "r²SCAN", "program": "The DFT code and BoltzTraP2 26.3.1", "known_error": "In our tests on 28 metals, its plasma frequencies missed the measured ones by 13% in the median and were mostly too high, most of all in the magnets Fe and FeSn, at 1.7 and 2.6 times the measured."}, "notes": ["BoltzTraP2 interpolated the bands from 180 irreducible k-points. The sums over the Fermi surface are at 300 K, without spin–orbit coupling. The plasma frequency is Drude's, unscreened. All electrons are taken to have one mean free path λ, which isn't calculated. Correlations that make electrons heavier are left out."], "values": {"plasma_frequency_eV": 3.16, "rms_fermi_velocity_1e5_m_per_s": 4.01, "resistivity_times_mean_free_path_1e-16_ohm_m2": 21.0, "lowest_plasma_frequency_eV": 2.92, "highest_plasma_frequency_eV": 3.58, "resistivity_times_mean_free_path_along_best_axis_1e-16_ohm_m2": 17.9, "resistivity_times_mean_free_path_along_worst_axis_1e-16_ohm_m2": 23.0}, "structure": {"cell": {"a": 4.902, "c": 4.727}, "sites": [["Ba", "1a", 0, 0, 0], ["Ir", "1d", 0.5, 0.5, 0.5], ["Zn", "2e", 0, 0.5, 0.5], ["Ge", "1c", 0.5, 0.5, 0]], "relaxed_in": "r²SCAN", "starting_structure": "a calculated one from the Alexandria database"}, "ground_state": {"method": "r²SCAN", "program": "dft", "energy_above_hull_meV_per_atom": 71, "magnetic_order": "none"}, "notes_on_the_results": {"notes": ["The plasma frequency is 2.92 eV in the ab plane and 3.58 along c, with a root mean square of 3.16. On their own k-mesh, these sums have 0.54 states per eV and atom at the Fermi level.", "The resistivity times λ is 23.0 × 10⁻¹⁶ Ω m² in the ab plane and 17.9 along c, with a harmonic mean of 21.0."]}, "run_times": {"this_property": ["r²SCAN single point with band energies, 3 runs (5 atoms, 384 k-points): from 14 s (bands at 180 k-points) to 17 s (bands at 320 k-points) on 4 vCPUs (AMD EPYC), summing to 46 s.", "BoltzTraP2, band interpolation and Boltzmann transport, 2 runs (5 atoms, 3 bands): 4 s (75 irreducible k-points) and 5 s (180 irreducible k-points) on 4 vCPUs (AMD EPYC).", "Together these used 3.7 vCPU-minutes."]}}